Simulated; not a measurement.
{"formula": "Nb6Ni16Si7", "space_group": "Fm-3m", "property": "surface energy and work function", "of": {"face": "(1 1 1)", "terminations": ["3 Nb, with 3 Ni at 0.24 Å beneath it as cut", "3 Ni, with Ni2Si4 at 0.75 Å beneath it as cut"]}, "method": {"name": "r²SCAN on a slab", "program": "dft", "known_error": "In our r²SCAN tests, work functions were 0.2 eV too low on average and up to 0.7 (37 faces of 16 crystals), and five elements' mean surface energies within 21% of measurement; compounds' are untested."}, "notes": ["The slab has no spin, so any moment that Ni would take up at the face is left out.", "The surface stress is rough: in our test on one face of a metal, it went from 0.8 to 1.9 N/m with the mesh and the thickness.", "The cut breaks 22.2 Nb–Ni (2.69 to 2.72 Å), 22.2 Ni–Ni (2.54 to 2.61 Å), 13.0 Ni–Si (2.26 to 2.48 Å) and 11.1 Nb–Si (2.84 Å) bonds per nm², for the two new faces together.", "The slab's two sides differ, so its energy and stress are their means, and any pair of numbers is in the order of the terminations.", "The slab is bare and stoichiometric. A learned potential (PET-OMat) chose its cut and starting positions, from which r²SCAN relaxed it, with its middle held. A reconstruction may have been missed, and no other thickness was tried."], "structure": {"cell": {"a": 11.171}, "sites": [["Nb", "24e", 0.2953, 0, 0], ["Ni", "32f", 0.1167, 0.1167, 0.1167], ["Ni", "32f", 0.3317, 0.3317, 0.3317], ["Si", "4a", 0, 0, 0], ["Si", "24d", 0, 0.25, 0.25]], "relaxed_in": "r²SCAN", "starting_structure": "a calculated one from the Materials Project", "slab": {"atoms": 58, "thickness_A": 12.9, "surface_cell": {"a": 7.9, "b": 7.9, "gamma": 120.0}}}, "values": {"mean_surface_energy_J_per_m2": 2.62, "work_function_eV": [4.46, 4.58], "mean_tensile_surface_stress_averaged_over_directions_N_per_m": 1.6, "outer_atoms_move_out_from_slab_middle_A": [{"Nb": -0.28}, {"Ni": -0.24}]}, "ground_state": {"method": "r²SCAN", "program": "dft", "energy_above_hull_meV_per_atom": 0, "magnetic_order": "none"}, "run_times": {"this_property": ["The learned potential PET-OMat, first guess at the structure, which DFT may not use (29 atoms): 14 s on 4 vCPUs (Intel Xeon).", "The learned potential PET-OMat, screening and relaxations of candidate slabs, 4 runs: from 47 s (at most 112 atoms, 1 face) to 2.8 min (at most 147 atoms, 5 faces) on 16 vCPUs, summing to 5.7 min.", "r²SCAN relaxation in a fixed cell, 5 runs (cell with vacuum): from 35 s (58 atoms, 25 k-points, 4 steps) to 2.0 min (87 atoms, 20 k-points, 5 steps) on 16 vCPUs (AMD EPYC), summing to 5.6 min.", "r²SCAN single point, 8 runs: from 43 s (58 atoms, 49 k-points, cell with vacuum) to 1.9 min (29 atoms, 595 k-points) on 16 vCPUs (AMD EPYC), summing to 9.4 min.", "Together these used 5.5 vCPU-hours.", "These runs were for 5 cuts of its faces together."]}}